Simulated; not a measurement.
{"formula": "CaCuSb2", "space_group": "P4/nmm", "property": "plasma frequency and Fermi velocity", "method": {"name": "r²SCAN", "program": "The DFT code and BoltzTraP2 26.3.1", "known_error": "In our tests on 28 metals, its plasma frequencies missed the measured ones by 13% in the median and were mostly too high, most of all in the magnets Fe and FeSn, at 1.7 and 2.6 times the measured."}, "notes": ["The sums over the Fermi surface are at 300 K, without spin–orbit coupling. The plasma frequency is Drude's, unscreened. All electrons are taken to have one mean free path λ, which isn't calculated. Correlations that make electrons heavier are left out."], "caution": "Some of these results are doubtful; see the notes after them.", "structure": {"origin_choice": 2, "cell": {"a": 4.352, "c": 10.141}, "sites": [["Ca", "2c", 0.25, 0.25, 0.2455], ["Cu", "2a", 0.75, 0.25, 0], ["Sb", "2b", 0.75, 0.25, 0.5], ["Sb", "2c", 0.25, 0.25, 0.8571]], "relaxed_in": "r²SCAN", "starting_structure": "a calculated one from the Alexandria database"}, "values": {"plasma_frequency_eV": 4.7, "rms_fermi_velocity_1e5_m_per_s": 6.89, "resistivity_times_mean_free_path_1e-16_ohm_m2": 17.0, "lowest_plasma_frequency_eV": 2.57, "highest_plasma_frequency_eV": 5.46, "resistivity_times_mean_free_path_along_best_axis_1e-16_ohm_m2": 13.0, "resistivity_times_mean_free_path_along_worst_axis_1e-16_ohm_m2": 44.8}, "ground_state": {"method": "r²SCAN", "program": "dft", "energy_above_hull_meV_per_atom": 44, "magnetic_order": "none"}, "notes_on_the_results": {"notes": ["The plasma frequency is 5.46 eV in the ab plane and 2.57 along c, with a root mean square of 4.70. On their own k-mesh, these sums have 0.43 states per eV and atom at the Fermi level.", "The resistivity times λ is 13.0 × 10⁻¹⁶ Ω m² in the ab plane and 44.8 along c, with a harmonic mean of 17.0.", "These figures aren't quite converged: between the two densest k-meshes that were used, the lowest, the middle and the highest plasma frequency differ by 0.03, 0.30 and 0.30 eV, and their root mean square by 5%.", "A check of the slopes at some points suggests that the interpolation makes the plasma frequency about 4% too low."]}, "run_times": {"this_property": ["r²SCAN single point with band energies (8 atoms, 256 k-points, bands at 50 k-points): 19 s on 4 vCPUs (AMD EPYC).", "r²SCAN single point with band energies, 22 runs (8 atoms, 256 k-points): from 9 s (bands at 320 k-points) to 39 s (bands at 1,598 k-points) on 16 vCPUs (AMD EPYC), summing to 8.6 min.", "BoltzTraP2, band interpolation and Boltzmann transport, 5 runs (8 atoms, 6 bands): from 3 s (50 irreducible k-points) to 31 s (1,768 irreducible k-points) on 4 vCPUs (AMD EPYC), summing to 56 s.", "BoltzTraP2, band interpolation and Boltzmann transport, 2 runs (8 atoms, 6 bands): 1.8 min (4,609 irreducible k-points) and 23 min (12,782 irreducible k-points) on 32 vCPUs.", "Together these used 16 vCPU-hours."]}}